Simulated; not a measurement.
{"material": "amorphous Lu₀.₆Zr₀.₄O₁.₀₃N₀.₄₄ on GaN", "family": "amorphous insulators on GaN and silicon carbide", "design": {"channel": "GaN", "host": "Lu", "guest": "Zr", "share": 0.4, "nitrogen": 0.3}, "what": "one periodic stack of amorphous Lu₀.₆Zr₀.₄O₁.₀₃N₀.₄₄ and GaN(0001), with two interfaces", "formula": "Ga120Lu27Zr18H18N143O51", "method": "Quenched from the melt with the learned potential PET-MAD, and partly relaxed in r²SCAN with the channel's inner planes held. The barriers use this stack's line-up, HSE06 edges for the channel, and dielectric-dependent PBE0 edges for the vibrating glass. The channel is two mirrored halves, whose backs are capped with hydrogen and face each other across a gap.", "check_against_measurements": {"summary": "Barriers for holes were compared with 18 photoemission values from three groups, mostly of simple oxides on GaN. A change of insulator within one group's values was 0.63 eV off, against 1.03 eV for predicting no change, but among the metal oxides alone it was hardly better than predicting no change. Barriers for electrons failed the same check (1.6 eV off, no better than no change), and oxynitrides, the interface's own dipole and the other properties are unchecked.", "properties": {"barrier for holes": {"bar": "missed, with an error in a change of 0.63 eV, where 0.5 was allowed and predicting no change gives 1.03", "least_change_taken_as_resolved": "0.65 eV"}}, "failed": {"barrier for electrons": "an error in a change of 1.63 eV, against a bar of 0.50 and 1.60 for predicting no change"}}, "known_limit": "Against 12 measured cases on GaN and SiC, ten of this method's conduction edges were within about 0.8 eV, as often high as low. MgO's was about 3 eV too low, and that of an oxide of Al and Ti 1.5 eV too high. So a change in the barrier for electrons between insulators was no better than predicting none.", "caveats": ["By our own rule, a cell is partly crystallised if its cations' strongest Bragg peak is over half a perfect crystal's. Glassy ones have 0.15 to 0.4 of it, and some lie between.", "The hybrid's gaps of these glasses can miss those of real films by about 2 eV either way. Silica's is 9.9 eV against a measured 8.9 (Afanas'ev and Stesmans, 2000), and MgO's barriers on GaN are 2.3 eV for holes and 0.1 for electrons, against a measured 1.2 and 2.8 (Supardan and colleagues, 2019)."], "quench_ps": 13.8, "partly_crystallised": false, "strongest_bragg_peak_of_the_cations": 0.296, "barriers_ev": {"electrons": 1.102, "holes": -0.373}, "r2scan_gap_at_one_k_point_ev": 1.449, "largest_force_left_ev_angstrom": 0.13, "structure_from_learned_potential": {"lattice_angstrom": [[9.567, 5.524, 0.0], [-9.567, 5.524, 0.0], [0.0, 0.0, 46.805]], "sites_fractional": [["Ga", 0.0008, 0.499, 0.6077], ["Ga", 0.164, 0.8404, 0.6001], ["Ga", 0.9993, 0.9998, 0.5981], ["Ga", 0.1669, 0.3387, 0.5922], ["Ga", 0.3433, 0.6731, 0.5971], ["Ga", 0.3384, 0.1705, 0.5921], ["Ga", 0.5005, 0.5043, 0.6043], ["Ga", 0.6699, 0.8399, 0.5988], ["Ga", 0.5003, 0.0043, 0.6035], ["Ga", 0.668, 0.3389, 0.5971], ["Ga", 0.8374, 0.6669, 0.5999], ["Ga", 0.8307, 0.1729, 0.5957], ["N", 0.1684, 0.671, 0.5891], ["N", 0.3324, 0.0011, 0.5855], ["N", 0.1688, 0.1703, 0.586], ["N", 0.3375, 0.5019, 0.5856], ["N", 0.5053, 0.8433, 0.5853], ["N", 0.4996, 0.3417, 0.5854], ["N", 0.6661, 0.668, 0.587], ["N", 0.8364, 0.0058, 0.5849], ["N", 0.661, 0.1681, 0.5847], ["N", 0.8417, 0.5009, 0.5862], ["N", 0.0005, 0.8362, 0.5847], ["N", 0.0023, 0.3409, 0.5855], ["Ga", 0.165, 0.666, 0.5456], ["Ga", 0.3337, 0.9976, 0.5435], ["Ga", 0.1655, 0.1656, 0.5423], ["Ga", 0.3366, 0.502, 0.5432], ["Ga", 0.5017, 0.8361, 0.5439], ["Ga", 0.502, 0.3369, 0.5432], ["Ga", 0.6668, 0.6667, 0.545], ["Ga", 0.8329, 0.9998, 0.5434], ["Ga", 0.6642, 0.1659, 0.5436], ["Ga", 0.8362, 0.5007, 0.5447], ["Ga", 0.9999, 0.8326, 0.5436], ["Ga", 0.9986, 0.3357, 0.5433], ["N", 0.0, 0.5, 0.5303], ["N", 0.1667, 0.8333, 0.5303], ["N", 0.0, 0.0, 0.5303], ["N", 0.1667, 0.3333, 0.5303], ["N", 0.3333, 0.6667, 0.5303], ["N", 0.3333, 0.1667, 0.5303], ["N", 0.5, 0.5, 0.5303], ["N", 0.6667, 0.8333, 0.5303], ["N", 0.5, 0.0, 0.5303], ["N", 0.6667, 0.3333, 0.5303], ["N", 0.8333, 0.6667, 0.5303], ["N", 0.8333, 0.1667, 0.5303], ["Ga", 0.0, 0.5, 0.4885], ["Ga", 0.1667, 0.8333, 0.4885], ["Ga", 0.0, 0.0, 0.4885], ["Ga", 0.1667, 0.3333, 0.4885], ["Ga", 0.3333, 0.6667, 0.4885], ["Ga", 0.3333, 0.1667, 0.4885], ["Ga", 0.5, 0.5, 0.4885], ["Ga", 0.6667, 0.8333, 0.4885], ["Ga", 0.5, 0.0, 0.4885], ["Ga", 0.6667, 0.3333, 0.4885], ["Ga", 0.8333, 0.6667, 0.4885], ["Ga", 0.8333, 0.1667, 0.4885], ["N", 0.1667, 0.6667, 0.4748], ["N", 0.3333, 1.0, 0.4748], ["N", 0.1667, 0.1667, 0.4748], ["N", 0.3333, 0.5, 0.4748], ["N", 0.5, 0.8333, 0.4748], ["N", 0.5, 0.3333, 0.4748], ["N", 0.6667, 0.6667, 0.4748], ["N", 0.8333, 1.0, 0.4748], ["N", 0.6667, 0.1667, 0.4748], ["N", 0.8333, 0.5, 0.4748], ["N", 0.0, 0.8333, 0.4748], ["N", 1.0, 0.3333, 0.4748], ["Ga", 0.1667, 0.6667, 0.433], ["Ga", 0.3333, 1.0, 0.433], ["Ga", 0.1667, 0.1667, 0.433], ["Ga", 0.3333, 0.5, 0.433], ["Ga", 0.5, 0.8333, 0.433], ["Ga", 0.5, 0.3333, 0.433], ["Ga", 0.6667, 0.6667, 0.433], ["Ga", 0.8333, 1.0, 0.433], ["Ga", 0.6667, 0.1667, 0.433], ["Ga", 0.8333, 0.5, 0.433], ["Ga", 0.0, 0.8333, 0.433], ["Ga", 1.0, 0.3333, 0.433], ["N", 0.0, 0.5, 0.4193], ["N", 0.1667, 0.8333, 0.4193], ["N", 0.0, 0.0, 0.4193], ["N", 0.1667, 0.3333, 0.4193], ["N", 0.3333, 0.6667, 0.4193], ["N", 0.3333, 0.1667, 0.4193], ["N", 0.5, 0.5, 0.4193], ["N", 0.6667, 0.8333, 0.4193], ["N", 0.5, 0.0, 0.4193], ["N", 0.6667, 0.3333, 0.4193], ["N", 0.8333, 0.6667, 0.4193], ["N", 0.8333, 0.1667, 0.4193], ["Ga", 0.0, 0.5, 0.3775], ["Ga", 0.1667, 0.8333, 0.3775], ["Ga", 0.0, 0.0, 0.3775], ["Ga", 0.1667, 0.3333, 0.3775], ["Ga", 0.3333, 0.6667, 0.3775], ["Ga", 0.3333, 0.1667, 0.3775], ["Ga", 0.5, 0.5, 0.3775], ["Ga", 0.6667, 0.8333, 0.3775], ["Ga", 0.5, 0.0, 0.3775], ["Ga", 0.6667, 0.3333, 0.3775], ["Ga", 0.8333, 0.6667, 0.3775], ["Ga", 0.8333, 0.1667, 0.3775], ["N", 0.1667, 0.6667, 0.3638], ["N", 0.3333, 1.0, 0.3638], ["N", 0.1667, 0.1667, 0.3638], ["N", 0.3333, 0.5, 0.3638], ["N", 0.5, 0.8333, 0.3638], ["N", 0.5, 0.3333, 0.3638], ["N", 0.6667, 0.6667, 0.3638], ["N", 0.8333, 1.0, 0.3638], ["N", 0.6667, 0.1667, 0.3638], ["N", 0.8333, 0.5, 0.3638], ["N", 0.0, 0.8333, 0.3638], ["N", 1.0, 0.3333, 0.3638], ["H", 0.3333, 1.0, 0.342], ["H", 0.1667, 0.1667, 0.342], ["H", 0.3333, 0.5, 0.342], ["H", 0.5, 0.8333, 0.342], ["H", 0.6667, 0.6667, 0.342], ["H", 0.6667, 0.1667, 0.342], ["H", 0.8333, 0.5, 0.342], ["H", 0.0, 0.8333, 0.342], ["H", 1.0, 0.3333, 0.342], ["Ga", 0.9925, 0.4993, 0.9985], ["Ga", 0.1552, 0.8274, 1.0], ["Ga", 0.0018, 0.0029, 0.0018], ["Ga", 0.1605, 0.3333, 0.9981], ["Ga", 0.3284, 0.6685, 0.001], ["Ga", 0.3304, 0.1676, 0.9963], ["Ga", 0.4941, 0.4999, 0.9995], ["Ga", 0.6558, 0.8307, 0.0046], ["Ga", 0.4895, 0.9987, 0.9993], ["Ga", 0.6649, 0.3339, 0.0072], ["Ga", 0.8247, 0.6757, 0.0025], ["Ga", 0.8303, 0.159, 0.998], ["N", 0.1584, 0.6634, 0.0133], ["N", 0.3234, 0.9993, 0.0127], ["N", 0.1688, 0.1711, 0.0132], ["N", 0.3282, 0.4997, 0.0135], ["N", 0.4912, 0.8366, 0.0152], ["N", 0.4956, 0.3319, 0.0129], ["N", 0.6543, 0.6622, 0.0156], ["N", 0.8306, 0.997, 0.0146], ["N", 0.663, 0.164, 0.0123], ["N", 0.8287, 0.5054, 0.0136], ["N", 0.9969, 0.8348, 0.0152], ["N", 0.9918, 0.332, 0.0127], ["Ga", 0.1657, 0.6663, 0.0553], ["Ga", 0.3317, 0.0002, 0.0547], ["Ga", 0.1678, 0.168, 0.055], ["Ga", 0.3323, 0.4997, 0.0551], ["Ga", 0.498, 0.8336, 0.0564], ["Ga", 0.4971, 0.3329, 0.0558], ["Ga", 0.6647, 0.6653, 0.0567], ["Ga", 0.834, 0.0005, 0.056], ["Ga", 0.6667, 0.1641, 0.0557], ["Ga", 0.8352, 0.5022, 0.0562], ["Ga", 0.0007, 0.8343, 0.0563], ["Ga", 0.9995, 0.3332, 0.0546], ["N", 0.0, 0.5, 0.0692], ["N", 0.1667, 0.8333, 0.0692], ["N", 0.0, 0.0, 0.0692], ["N", 0.1667, 0.3333, 0.0692], ["N", 0.3333, 0.6667, 0.0692], ["N", 0.3333, 0.1667, 0.0692], ["N", 0.5, 0.5, 0.0692], ["N", 0.6667, 0.8333, 0.0692], ["N", 0.5, 0.0, 0.0692], ["N", 0.6667, 0.3333, 0.0692], ["N", 0.8333, 0.6667, 0.0692], ["N", 0.8333, 0.1667, 0.0692], ["Ga", 0.0, 0.5, 0.111], ["Ga", 0.1667, 0.8333, 0.111], ["Ga", 0.0, 0.0, 0.111], ["Ga", 0.1667, 0.3333, 0.111], ["Ga", 0.3333, 0.6667, 0.111], ["Ga", 0.3333, 0.1667, 0.111], ["Ga", 0.5, 0.5, 0.111], ["Ga", 0.6667, 0.8333, 0.111], ["Ga", 0.5, 0.0, 0.111], ["Ga", 0.6667, 0.3333, 0.111], ["Ga", 0.8333, 0.6667, 0.111], ["Ga", 0.8333, 0.1667, 0.111], ["N", 0.1667, 0.6667, 0.1247], ["N", 0.3333, 1.0, 0.1247], ["N", 0.1667, 0.1667, 0.1247], ["N", 0.3333, 0.5, 0.1247], ["N", 0.5, 0.8333, 0.1247], ["N", 0.5, 0.3333, 0.1247], ["N", 0.6667, 0.6667, 0.1247], ["N", 0.8333, 1.0, 0.1247], ["N", 0.6667, 0.1667, 0.1247], ["N", 0.8333, 0.5, 0.1247], ["N", 0.0, 0.8333, 0.1247], ["N", 1.0, 0.3333, 0.1247], ["Ga", 0.1667, 0.6667, 0.1665], ["Ga", 0.3333, 1.0, 0.1665], ["Ga", 0.1667, 0.1667, 0.1665], ["Ga", 0.3333, 0.5, 0.1665], ["Ga", 0.5, 0.8333, 0.1665], ["Ga", 0.5, 0.3333, 0.1665], ["Ga", 0.6667, 0.6667, 0.1665], ["Ga", 0.8333, 1.0, 0.1665], ["Ga", 0.6667, 0.1667, 0.1665], ["Ga", 0.8333, 0.5, 0.1665], ["Ga", 0.0, 0.8333, 0.1665], ["Ga", 1.0, 0.3333, 0.1665], ["N", 0.0, 0.5, 0.1801], ["N", 0.1667, 0.8333, 0.1801], ["N", 0.0, 0.0, 0.1801], ["N", 0.1667, 0.3333, 0.1801], ["N", 0.3333, 0.6667, 0.1801], ["N", 0.3333, 0.1667, 0.1801], ["N", 0.5, 0.5, 0.1801], ["N", 0.6667, 0.8333, 0.1801], ["N", 0.5, 0.0, 0.1801], ["N", 0.6667, 0.3333, 0.1801], ["N", 0.8333, 0.6667, 0.1801], ["N", 0.8333, 0.1667, 0.1801], ["Ga", 0.0, 0.5, 0.222], ["Ga", 0.1667, 0.8333, 0.222], ["Ga", 0.0, 0.0, 0.222], ["Ga", 0.1667, 0.3333, 0.222], ["Ga", 0.3333, 0.6667, 0.222], ["Ga", 0.3333, 0.1667, 0.222], ["Ga", 0.5, 0.5, 0.222], ["Ga", 0.6667, 0.8333, 0.222], ["Ga", 0.5, 0.0, 0.222], ["Ga", 0.6667, 0.3333, 0.222], ["Ga", 0.8333, 0.6667, 0.222], ["Ga", 0.8333, 0.1667, 0.222], ["N", 0.1667, 0.6667, 0.2356], ["N", 0.3333, 1.0, 0.2356], ["N", 0.1667, 0.1667, 0.2356], ["N", 0.3333, 0.5, 0.2356], ["N", 0.5, 0.8333, 0.2356], ["N", 0.5, 0.3333, 0.2356], ["N", 0.6667, 0.6667, 0.2356], ["N", 0.8333, 1.0, 0.2356], ["N", 0.6667, 0.1667, 0.2356], ["N", 0.8333, 0.5, 0.2356], ["N", 0.0, 0.8333, 0.2356], ["N", 1.0, 0.3333, 0.2356], ["H", 0.3333, 1.0, 0.2574], ["H", 0.1667, 0.1667, 0.2574], ["H", 0.3333, 0.5, 0.2574], ["H", 0.5, 0.8333, 0.2574], ["H", 0.6667, 0.6667, 0.2574], ["H", 0.6667, 0.1667, 0.2574], ["H", 0.8333, 0.5, 0.2574], ["H", 0.0, 0.8333, 0.2574], ["H", 1.0, 0.3333, 0.2574], ["N", 0.0378, 0.4961, 0.6477], ["Lu", 0.1348, 0.0657, 0.7203], ["Zr", 0.0159, 0.891, 0.7818], ["O", 0.6476, 0.3501, 0.6357], ["O", 0.8985, 0.8748, 0.7488], ["O", 0.8423, 0.3219, 0.7872], ["N", 0.3417, 0.7042, 0.8001], ["O", 0.4811, 0.6705, 0.9133], ["O", 0.3495, 0.8712, 0.9073], ["N", 0.6497, 0.8832, 0.7273], ["N", 0.4965, 0.5044, 0.6456], ["Zr", 0.0086, 0.3801, 0.8188], ["O", 0.8348, 0.1341, 0.9594], ["Zr", 0.6216, 0.3435, 0.7176], ["O", 0.7036, 0.9425, 0.9132], ["O", 0.7004, 0.4574, 0.9275], ["O", 0.0158, 0.1941, 0.9018], ["O", 0.378, 0.6767, 0.6358], ["O", 0.6686, 0.5582, 0.8659], ["Zr", 0.483, 0.3417, 0.9295], ["Lu", 0.3261, 0.0136, 0.6707], ["O", 0.7558, 0.5569, 0.7905], ["N", 0.3283, 0.3619, 0.9073], ["O", 0.7348, 0.7154, 0.6831], ["Lu", 0.9945, 0.8659, 0.8766], ["Zr", 0.6853, 0.1858, 0.8235], ["N", 0.9647, 0.8284, 0.8252], ["Zr", 0.3375, 0.5473, 0.8248], ["N", 0.9866, 0.5561, 0.8145], ["Lu", 0.8571, 0.0479, 0.6569], ["O", 0.3395, 0.6787, 0.9616], ["O", 0.6927, 0.3597, 0.8404], ["O", 0.9741, 0.6447, 0.8889], ["Lu", 0.4131, 0.0844, 0.7762], ["O", 0.0744, 0.7397, 0.7712], ["N", 0.8175, 0.1664, 0.6933], ["Lu", 0.9814, 0.4034, 0.6893], ["Zr", 0.2773, 0.9608, 0.9377], ["O", 0.2031, 0.0275, 0.7632], ["N", 0.5315, 0.4503, 0.7046], ["O", 0.7746, 0.5326, 0.7381], ["O", 0.6401, 0.829, 0.9657], ["O", 0.0406, 0.1887, 0.7405], ["O", 0.0415, 0.0813, 0.7988], ["Lu", 0.9732, 0.8389, 0.6653], ["O", 0.8188, 0.7217, 0.965], ["O", 0.9554, 0.4932, 0.9595], ["O", 0.2564, 0.3164, 0.8449], ["O", 0.844, 0.7862, 0.9119], ["Zr", 0.1753, 0.7318, 0.8115], ["N", 0.3434, 0.1698, 0.9546], ["Lu", 0.5395, 0.7132, 0.6643], ["O", 0.6841, 0.8695, 0.6387], ["Zr", 0.3258, 0.515, 0.9387], ["Zr", 0.1731, 0.3566, 0.8809], ["O", 0.1197, 0.8726, 0.7027], ["O", 0.833, 0.2851, 0.9], ["Zr", 0.8967, 0.514, 0.7701], ["Zr", 0.2446, 0.2319, 0.802], ["O", 0.4742, 0.682, 0.8535], ["O", 0.2088, 0.4182, 0.7], ["Lu", 0.1889, 0.7584, 0.7286], ["Zr", 0.6934, 0.5221, 0.6611], ["Lu", 0.4989, 0.8675, 0.8337], ["O", 0.1663, 0.3927, 0.7951], ["Zr", 0.8604, 0.9849, 0.8246], ["O", 0.1655, 0.8585, 0.641], ["O", 0.4612, 0.4651, 0.8127], ["N", 0.16, 0.5016, 0.8507], ["N", 0.4861, 0.0259, 0.6425], ["N", 0.27, 0.1712, 0.6839], ["O", 0.3188, 0.3216, 0.763], ["O", 0.123, 0.8076, 0.9596], ["N", 0.3291, 0.7899, 0.692], ["O", 0.5426, 0.6327, 0.7576], ["Lu", 0.1526, 0.1639, 0.9328], ["N", 0.6012, 0.0612, 0.8605], ["Lu", 0.8237, 0.6016, 0.8314], ["Zr", 0.7892, 0.0956, 0.881], ["O", 0.5404, 0.0292, 0.7995], ["Lu", 0.4791, 0.3537, 0.8498], ["Lu", 0.7401, 0.4003, 0.887], ["O", 0.9412, 0.9922, 0.6949], ["Lu", 0.5036, 0.8514, 0.9353], ["N", 0.2706, 0.8337, 0.8478], ["Lu", 0.2199, 0.6999, 0.6529], ["Lu", 0.376, 0.0271, 0.8727], ["Lu", 0.5134, 0.9523, 0.7109], ["Lu", 0.6472, 0.7301, 0.8835], ["O", 0.0014, 0.0036, 0.6372], ["N", 0.8548, 0.6601, 0.639], ["N", 0.1571, 0.3381, 0.9582], ["Lu", 0.715, 0.7048, 0.7281], ["O", 0.5113, 0.2573, 0.8898], ["Zr", 0.3509, 0.3734, 0.6807], ["N", 0.6767, 0.8859, 0.8061], ["O", 0.4788, 0.4812, 0.9596], ["O", 0.008, 0.0079, 0.9616], ["Zr", 0.8486, 0.055, 0.7236], ["Lu", 0.5434, 0.4575, 0.7729], ["Lu", 0.1829, 0.397, 0.7462], ["O", 0.0511, 0.5181, 0.7358], ["O", 0.165, 0.499, 0.9099], ["Lu", 0.9077, 0.6417, 0.9369], ["O", 0.3918, 0.9043, 0.7488], ["N", 0.8321, 0.9348, 0.8661], ["Lu", 0.5354, 0.8144, 0.7701], ["N", 0.8746, 0.1904, 0.838], ["O", 0.524, 0.1449, 0.6983], ["N", 0.3805, 0.1731, 0.8184], ["O", 0.4577, 0.987, 0.9602], ["O", 0.8299, 0.1916, 0.6343], ["Lu", 0.9654, 0.3263, 0.9378], ["Zr", 0.8156, 0.8958, 0.9442], ["Lu", 0.6748, 0.2047, 0.6596], ["O", 0.5601, 0.2732, 0.7582], ["O", 0.7752, 0.4082, 0.6867], ["N", 0.189, 0.0035, 0.9014], ["Lu", 0.1818, 0.6704, 0.8824]]}, "structure_after_r2scan": {"lattice_angstrom": [[9.567, 5.524, 0.0], [-9.567, 5.524, 0.0], [0.0, 0.0, 46.805]], "sites_fractional": [["Ga", 0.0045, 0.4983, 0.6079], ["Ga", 0.167, 0.8387, 0.6005], ["Ga", 0.0, 0.9977, 0.5984], ["Ga", 0.1681, 0.3388, 0.5936], ["Ga", 0.3445, 0.6715, 0.5965], ["Ga", 0.34, 0.1692, 0.5934], ["Ga", 0.5022, 0.5019, 0.6042], ["Ga", 0.669, 0.8369, 0.5994], ["Ga", 0.5024, 0.0036, 0.603], ["Ga", 0.6713, 0.3381, 0.5972], ["Ga", 0.8396, 0.6655, 0.6007], ["Ga", 0.8334, 0.1696, 0.5963], ["N", 0.1703, 0.6698, 0.5884], ["N", 0.3337, 0.0004, 0.5854], ["N", 0.1698, 0.1696, 0.5863], ["N", 0.3389, 0.4999, 0.5853], ["N", 0.507, 0.8422, 0.5849], ["N", 0.5018, 0.3393, 0.5855], ["N", 0.6679, 0.6668, 0.5872], ["N", 0.8366, 0.002, 0.5849], ["N", 0.6655, 0.1683, 0.5847], ["N", 0.8438, 0.5007, 0.5861], ["N", 0.0031, 0.8351, 0.585], ["N", 0.0028, 0.3386, 0.5855], ["Ga", 0.165, 0.6659, 0.5457], ["Ga", 0.3335, 0.9977, 0.5437], ["Ga", 0.1658, 0.1658, 0.543], ["Ga", 0.3363, 0.5012, 0.5434], ["Ga", 0.5022, 0.8361, 0.544], ["Ga", 0.502, 0.3364, 0.5436], ["Ga", 0.6671, 0.6666, 0.5453], ["Ga", 0.8328, 0.9993, 0.5437], ["Ga", 0.6651, 0.1661, 0.5439], ["Ga", 0.8364, 0.5009, 0.5449], ["Ga", 0.0, 0.8323, 0.544], ["Ga", 0.9988, 0.3356, 0.5438], ["N", 0.0, 0.5, 0.5303], ["N", 0.1667, 0.8333, 0.5303], ["N", 0.0, 0.0, 0.5303], ["N", 0.1667, 0.3333, 0.5303], ["N", 0.3333, 0.6667, 0.5303], ["N", 0.3333, 0.1667, 0.5303], ["N", 0.5, 0.5, 0.5303], ["N", 0.6667, 0.8333, 0.5303], ["N", 0.5, 0.0, 0.5303], ["N", 0.6667, 0.3333, 0.5303], ["N", 0.8333, 0.6667, 0.5303], ["N", 0.8333, 0.1667, 0.5303], ["Ga", 0.0, 0.5, 0.4885], ["Ga", 0.1667, 0.8333, 0.4885], ["Ga", 0.0, 0.0, 0.4885], ["Ga", 0.1667, 0.3333, 0.4885], ["Ga", 0.3333, 0.6667, 0.4885], ["Ga", 0.3333, 0.1667, 0.4885], ["Ga", 0.5, 0.5, 0.4885], ["Ga", 0.6667, 0.8333, 0.4885], ["Ga", 0.5, 0.0, 0.4885], ["Ga", 0.6667, 0.3333, 0.4885], ["Ga", 0.8333, 0.6667, 0.4885], ["Ga", 0.8333, 0.1667, 0.4885], ["N", 0.1667, 0.6667, 0.4748], ["N", 0.3333, 1.0, 0.4748], ["N", 0.1667, 0.1667, 0.4748], ["N", 0.3333, 0.5, 0.4748], ["N", 0.5, 0.8333, 0.4748], ["N", 0.5, 0.3333, 0.4748], ["N", 0.6667, 0.6667, 0.4748], ["N", 0.8333, 1.0, 0.4748], ["N", 0.6667, 0.1667, 0.4748], ["N", 0.8333, 0.5, 0.4748], ["N", 0.0, 0.8333, 0.4748], ["N", 1.0, 0.3333, 0.4748], ["Ga", 0.1667, 0.6667, 0.433], ["Ga", 0.3333, 1.0, 0.433], ["Ga", 0.1667, 0.1667, 0.433], ["Ga", 0.3333, 0.5, 0.433], ["Ga", 0.5, 0.8333, 0.433], ["Ga", 0.5, 0.3333, 0.433], ["Ga", 0.6667, 0.6667, 0.433], ["Ga", 0.8333, 1.0, 0.433], ["Ga", 0.6667, 0.1667, 0.433], ["Ga", 0.8333, 0.5, 0.433], ["Ga", 0.0, 0.8333, 0.433], ["Ga", 1.0, 0.3333, 0.433], ["N", 0.0, 0.5, 0.4193], ["N", 0.1667, 0.8333, 0.4193], ["N", 0.0, 0.0, 0.4193], ["N", 0.1667, 0.3333, 0.4193], ["N", 0.3333, 0.6667, 0.4193], ["N", 0.3333, 0.1667, 0.4193], ["N", 0.5, 0.5, 0.4193], ["N", 0.6667, 0.8333, 0.4193], ["N", 0.5, 0.0, 0.4193], ["N", 0.6667, 0.3333, 0.4193], ["N", 0.8333, 0.6667, 0.4193], ["N", 0.8333, 0.1667, 0.4193], ["Ga", 0.0, 0.5, 0.3775], ["Ga", 0.1667, 0.8333, 0.3775], ["Ga", 0.0, 0.0, 0.3775], ["Ga", 0.1667, 0.3333, 0.3775], ["Ga", 0.3333, 0.6667, 0.3775], ["Ga", 0.3333, 0.1667, 0.3775], ["Ga", 0.5, 0.5, 0.3775], ["Ga", 0.6667, 0.8333, 0.3775], ["Ga", 0.5, 0.0, 0.3775], ["Ga", 0.6667, 0.3333, 0.3775], ["Ga", 0.8333, 0.6667, 0.3775], ["Ga", 0.8333, 0.1667, 0.3775], ["N", 0.1667, 0.6667, 0.3638], ["N", 0.3333, 1.0, 0.3638], ["N", 0.1667, 0.1667, 0.3638], ["N", 0.3333, 0.5, 0.3638], ["N", 0.5, 0.8333, 0.3638], ["N", 0.5, 0.3333, 0.3638], ["N", 0.6667, 0.6667, 0.3638], ["N", 0.8333, 1.0, 0.3638], ["N", 0.6667, 0.1667, 0.3638], ["N", 0.8333, 0.5, 0.3638], ["N", 0.0, 0.8333, 0.3638], ["N", 1.0, 0.3333, 0.3638], ["H", 0.3333, 1.0, 0.342], ["H", 0.1667, 0.1667, 0.342], ["H", 0.3333, 0.5, 0.342], ["H", 0.5, 0.8333, 0.342], ["H", 0.6667, 0.6667, 0.342], ["H", 0.6667, 0.1667, 0.342], ["H", 0.8333, 0.5, 0.342], ["H", 0.0, 0.8333, 0.342], ["H", 1.0, 0.3333, 0.342], ["Ga", 0.9972, 0.4968, 0.9985], ["Ga", 0.1568, 0.8252, 0.9996], ["Ga", 0.002, 0.0012, 0.0015], ["Ga", 0.1638, 0.3307, 0.9976], ["Ga", 0.3321, 0.666, 0.0001], ["Ga", 0.333, 0.1633, 0.9959], ["Ga", 0.4972, 0.4972, 0.9992], ["Ga", 0.66, 0.8299, 0.0044], ["Ga", 0.4926, 0.9958, 0.9989], ["Ga", 0.6666, 0.3322, 0.0066], ["Ga", 0.8273, 0.6708, 0.0024], ["Ga", 0.8323, 0.1607, 0.9985], ["N", 0.1625, 0.6624, 0.0131], ["N", 0.3259, 0.9956, 0.0126], ["N", 0.1704, 0.1674, 0.013], ["N", 0.3318, 0.4981, 0.0134], ["N", 0.4945, 0.8341, 0.0149], ["N", 0.4971, 0.3293, 0.0131], ["N", 0.6579, 0.6605, 0.0155], ["N", 0.8329, 0.9973, 0.0147], ["N", 0.6633, 0.1624, 0.0128], ["N", 0.8323, 0.5024, 0.0137], ["N", 0.9982, 0.833, 0.0149], ["N", 0.9964, 0.3312, 0.0132], ["Ga", 0.1664, 0.6662, 0.0549], ["Ga", 0.3319, 0.9998, 0.0544], ["Ga", 0.1681, 0.1678, 0.0546], ["Ga", 0.3326, 0.4995, 0.0548], ["Ga", 0.4982, 0.8333, 0.0559], ["Ga", 0.4972, 0.3325, 0.0555], ["Ga", 0.6648, 0.6651, 0.0564], ["Ga", 0.8343, 0.0005, 0.0558], ["Ga", 0.6665, 0.1639, 0.0556], ["Ga", 0.8353, 0.5019, 0.056], ["Ga", 0.0009, 0.8344, 0.0559], ["Ga", 0.0003, 0.3332, 0.0546], ["N", 0.0, 0.5, 0.0692], ["N", 0.1667, 0.8333, 0.0692], ["N", 0.0, 0.0, 0.0692], ["N", 0.1667, 0.3333, 0.0692], ["N", 0.3333, 0.6667, 0.0692], ["N", 0.3333, 0.1667, 0.0692], ["N", 0.5, 0.5, 0.0692], ["N", 0.6667, 0.8333, 0.0692], ["N", 0.5, 0.0, 0.0692], ["N", 0.6667, 0.3333, 0.0692], ["N", 0.8333, 0.6667, 0.0692], ["N", 0.8333, 0.1667, 0.0692], ["Ga", 0.0, 0.5, 0.111], ["Ga", 0.1667, 0.8333, 0.111], ["Ga", 0.0, 0.0, 0.111], ["Ga", 0.1667, 0.3333, 0.111], ["Ga", 0.3333, 0.6667, 0.111], ["Ga", 0.3333, 0.1667, 0.111], ["Ga", 0.5, 0.5, 0.111], ["Ga", 0.6667, 0.8333, 0.111], ["Ga", 0.5, 0.0, 0.111], ["Ga", 0.6667, 0.3333, 0.111], ["Ga", 0.8333, 0.6667, 0.111], ["Ga", 0.8333, 0.1667, 0.111], ["N", 0.1667, 0.6667, 0.1247], ["N", 0.3333, 1.0, 0.1247], ["N", 0.1667, 0.1667, 0.1247], ["N", 0.3333, 0.5, 0.1247], ["N", 0.5, 0.8333, 0.1247], ["N", 0.5, 0.3333, 0.1247], ["N", 0.6667, 0.6667, 0.1247], ["N", 0.8333, 1.0, 0.1247], ["N", 0.6667, 0.1667, 0.1247], ["N", 0.8333, 0.5, 0.1247], ["N", 0.0, 0.8333, 0.1247], ["N", 1.0, 0.3333, 0.1247], ["Ga", 0.1667, 0.6667, 0.1665], ["Ga", 0.3333, 1.0, 0.1665], ["Ga", 0.1667, 0.1667, 0.1665], ["Ga", 0.3333, 0.5, 0.1665], ["Ga", 0.5, 0.8333, 0.1665], ["Ga", 0.5, 0.3333, 0.1665], ["Ga", 0.6667, 0.6667, 0.1665], ["Ga", 0.8333, 1.0, 0.1665], ["Ga", 0.6667, 0.1667, 0.1665], ["Ga", 0.8333, 0.5, 0.1665], ["Ga", 0.0, 0.8333, 0.1665], ["Ga", 1.0, 0.3333, 0.1665], ["N", 0.0, 0.5, 0.1801], ["N", 0.1667, 0.8333, 0.1801], ["N", 0.0, 0.0, 0.1801], ["N", 0.1667, 0.3333, 0.1801], ["N", 0.3333, 0.6667, 0.1801], ["N", 0.3333, 0.1667, 0.1801], ["N", 0.5, 0.5, 0.1801], ["N", 0.6667, 0.8333, 0.1801], ["N", 0.5, 0.0, 0.1801], ["N", 0.6667, 0.3333, 0.1801], ["N", 0.8333, 0.6667, 0.1801], ["N", 0.8333, 0.1667, 0.1801], ["Ga", 0.0, 0.5, 0.222], ["Ga", 0.1667, 0.8333, 0.222], ["Ga", 0.0, 0.0, 0.222], ["Ga", 0.1667, 0.3333, 0.222], ["Ga", 0.3333, 0.6667, 0.222], ["Ga", 0.3333, 0.1667, 0.222], ["Ga", 0.5, 0.5, 0.222], ["Ga", 0.6667, 0.8333, 0.222], ["Ga", 0.5, 0.0, 0.222], ["Ga", 0.6667, 0.3333, 0.222], ["Ga", 0.8333, 0.6667, 0.222], ["Ga", 0.8333, 0.1667, 0.222], ["N", 0.1667, 0.6667, 0.2356], ["N", 0.3333, 1.0, 0.2356], ["N", 0.1667, 0.1667, 0.2356], ["N", 0.3333, 0.5, 0.2356], ["N", 0.5, 0.8333, 0.2356], ["N", 0.5, 0.3333, 0.2356], ["N", 0.6667, 0.6667, 0.2356], ["N", 0.8333, 1.0, 0.2356], ["N", 0.6667, 0.1667, 0.2356], ["N", 0.8333, 0.5, 0.2356], ["N", 0.0, 0.8333, 0.2356], ["N", 1.0, 0.3333, 0.2356], ["H", 0.3333, 1.0, 0.2574], ["H", 0.1667, 0.1667, 0.2574], ["H", 0.3333, 0.5, 0.2574], ["H", 0.5, 0.8333, 0.2574], ["H", 0.6667, 0.6667, 0.2574], ["H", 0.6667, 0.1667, 0.2574], ["H", 0.8333, 0.5, 0.2574], ["H", 0.0, 0.8333, 0.2574], ["H", 1.0, 0.3333, 0.2574], ["N", 0.0498, 0.4906, 0.6472], ["Lu", 0.1441, 0.052, 0.722], ["Zr", 0.0344, 0.8807, 0.7829], ["O", 0.6594, 0.3505, 0.6357], ["O", 0.9264, 0.8705, 0.7485], ["O", 0.8563, 0.3095, 0.7861], ["N", 0.3577, 0.6886, 0.799], ["O", 0.4982, 0.662, 0.914], ["O", 0.3574, 0.8587, 0.9068], ["N", 0.6739, 0.8873, 0.7297], ["N", 0.4978, 0.4951, 0.6452], ["Zr", 0.0212, 0.3639, 0.8175], ["O", 0.8329, 0.1472, 0.9603], ["Zr", 0.6371, 0.337, 0.7174], ["O", 0.7185, 0.9358, 0.9142], ["O", 0.7081, 0.4423, 0.9276], ["O", 0.0276, 0.1824, 0.9014], ["O", 0.3811, 0.6734, 0.6345], ["O", 0.68, 0.541, 0.8657], ["Zr", 0.49, 0.3301, 0.9292], ["Lu", 0.3381, 0.0137, 0.6718], ["O", 0.7728, 0.5464, 0.7913], ["N", 0.337, 0.3504, 0.9075], ["O", 0.7343, 0.7111, 0.6827], ["Lu", 0.0045, 0.8533, 0.8764], ["Zr", 0.6994, 0.1707, 0.8236], ["N", 0.9739, 0.8172, 0.8259], ["Zr", 0.351, 0.5314, 0.8239], ["N", 0.0033, 0.5432, 0.8132], ["Lu", 0.8529, 0.0297, 0.6585], ["O", 0.3488, 0.6707, 0.9611], ["O", 0.7064, 0.3443, 0.8402], ["O", 0.9822, 0.6285, 0.8876], ["Lu", 0.4335, 0.0754, 0.776], ["O", 0.0951, 0.7326, 0.7706], ["N", 0.827, 0.1626, 0.6942], ["Lu", 0.9938, 0.3952, 0.6895], ["Zr", 0.2838, 0.9493, 0.9371], ["O", 0.2228, 0.0263, 0.7651], ["N", 0.5432, 0.4363, 0.7027], ["O", 0.7823, 0.5275, 0.7385], ["O", 0.6496, 0.822, 0.9657], ["O", 0.0617, 0.1855, 0.7406], ["O", 0.0566, 0.0695, 0.7995], ["Lu", 0.9872, 0.8373, 0.6656], ["O", 0.8226, 0.7031, 0.9644], ["O", 0.9676, 0.4888, 0.9595], ["O", 0.269, 0.3, 0.8444], ["O", 0.851, 0.7664, 0.911], ["Zr", 0.195, 0.7181, 0.8101], ["N", 0.3475, 0.1585, 0.9546], ["Lu", 0.5316, 0.7001, 0.6652], ["O", 0.677, 0.8585, 0.6391], ["Zr", 0.335, 0.5062, 0.9379], ["Zr", 0.1842, 0.3423, 0.8796], ["O", 0.1425, 0.8638, 0.7021], ["O", 0.8477, 0.2759, 0.8991], ["Zr", 0.9103, 0.5038, 0.77], ["Zr", 0.2607, 0.2172, 0.8002], ["O", 0.4835, 0.6637, 0.8535], ["O", 0.2215, 0.4111, 0.6993], ["Lu", 0.208, 0.7444, 0.7281], ["Zr", 0.6984, 0.5184, 0.6615], ["Lu", 0.514, 0.8528, 0.8343], ["O", 0.1814, 0.3779, 0.7943], ["Zr", 0.8738, 0.9655, 0.825], ["O", 0.1742, 0.8552, 0.641], ["O", 0.4733, 0.4486, 0.8117], ["N", 0.1734, 0.4875, 0.8496], ["N", 0.4917, 0.0289, 0.6415], ["N", 0.2699, 0.1582, 0.6838], ["O", 0.3392, 0.3146, 0.7614], ["O", 0.1262, 0.8026, 0.9596], ["N", 0.3555, 0.7646, 0.6925], ["O", 0.5607, 0.6271, 0.7562], ["Lu", 0.158, 0.1536, 0.9328], ["N", 0.6124, 0.0475, 0.8607], ["Lu", 0.8433, 0.5883, 0.8322], ["Zr", 0.8024, 0.0835, 0.8809], ["O", 0.555, 0.0122, 0.7992], ["Lu", 0.4909, 0.3375, 0.8486], ["Lu", 0.745, 0.3813, 0.8868], ["O", 0.9495, 0.9826, 0.6959], ["Lu", 0.5153, 0.8451, 0.9345], ["N", 0.2846, 0.82, 0.8469], ["Lu", 0.2291, 0.6969, 0.654], ["Lu", 0.3855, 0.0132, 0.8718], ["Lu", 0.5323, 0.9447, 0.7109], ["Lu", 0.6552, 0.7097, 0.8825], ["O", 0.0005, 0.9959, 0.6373], ["N", 0.8616, 0.6596, 0.6394], ["N", 0.1642, 0.331, 0.9579], ["Lu", 0.7357, 0.7109, 0.7281], ["O", 0.5171, 0.2416, 0.8898], ["Zr", 0.359, 0.3625, 0.6806], ["N", 0.6899, 0.8674, 0.8071], ["O", 0.4851, 0.4698, 0.9598], ["O", 0.0034, 0.0007, 0.9614], ["Zr", 0.8668, 0.0592, 0.7247], ["Lu", 0.5647, 0.4536, 0.772], ["Lu", 0.2063, 0.393, 0.7461], ["O", 0.0627, 0.509, 0.7346], ["O", 0.1791, 0.4889, 0.9087], ["Lu", 0.914, 0.6271, 0.9356], ["O", 0.4071, 0.8965, 0.7479], ["N", 0.8393, 0.9191, 0.8667], ["Lu", 0.5525, 0.8077, 0.7707], ["N", 0.8861, 0.1758, 0.8378], ["O", 0.5358, 0.1355, 0.698], ["N", 0.3948, 0.1579, 0.818], ["O", 0.4653, 0.9779, 0.9601], ["O", 0.8348, 0.1779, 0.6349], ["Lu", 0.9751, 0.3221, 0.9371], ["Zr", 0.8188, 0.8713, 0.9432], ["Lu", 0.6833, 0.2003, 0.6593], ["O", 0.5783, 0.2655, 0.758], ["O", 0.7888, 0.4056, 0.6862], ["N", 0.1964, 0.9902, 0.9015], ["Lu", 0.1906, 0.655, 0.8809]]}, "definitions": "The barrier for holes is the channel's valence edge less the insulator's, and that for electrons is the insulator's conduction edge less the channel's. By our own rule, the glass's valence edge passes over one filled level for every 20 anions, which in oxides usually puts it 0.2 to 0.7 eV under the highest, and with nitrogen can put it further. Its conduction edge passes over up to as many empty levels that are spread over fewer than ten atoms.", "run_times": ["r²SCAN and HSE06 on the channel's crystal (4 atoms): 11 s on 16 vCPUs (Intel Xeon).", "melt, quench and vibrations of the glass with PET-MAD, 6 runs (99 atoms): 1,496 to 2,060 s each on 4 vCPUs (AMD EPYC).", "r²SCAN relaxation of the glass in the DFT code, 6 runs (99 atoms): 400 to 1,873 s each on 16 vCPUs (Intel Xeon).", "levels of the glass in the DFT code, once with HSE06 and twice with dielectric-dependent PBE0, 6 runs (99 atoms): 741 to 2,128 s each on 16 vCPUs (Intel Xeon).", "melt and quench of the insulator on the channel with PET-MAD, 10 runs (287 atoms): 1,077 to 1,983 s each on 16 vCPUs (AMD EPYC).", "r²SCAN relaxation of the stack in the DFT code, 10 runs (377 atoms): 534 to 1,652 s each on 16 vCPUs (Intel Xeon)."]}